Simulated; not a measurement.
{"formula": "LiCaP3O9", "space_group": "P-1", "property": "vacancy", "of": {"defect": "O vacancy", "site": ["O", "2i", 0.4769, 0.2378, 0.5752], "charge": 0}, "method": {"name": "r²SCAN supercell, relaxed in a fixed cell", "program": "dft", "known_error": "In 25 pure metals the vacancy's energy was 0.3 eV from the measured one on average and up to 1.1 eV off, and O's in twelve oxides 0.8 eV and up to 1.9; no alloy or metallic compound was checked, and of magnetic compounds only two oxides, whose O vacancies were 0.3 and 0.9 eV too high."}, "notes": ["It is in a supercell of 112 atoms that repeats every 11.4 Å.", "In the compound the chemical potential of O is at most its element's, and wherever it is lower, the vacancy costs less by as much.", "Only the neutral defect was calculated, though in a crystal with a gap a charged one may cost less.", "An element's sites are numbered in the order in which the structure lists them.", "The remaining notes are on the crystal's structure and ground state.", "The gap in r²SCAN is typically 20 to 30% too narrow, by our tests."], "values": {"formation_energy_with_its_atom_put_in_its_element_eV": 4.27, "the_same_with_no_atom_moved_eV": 5.5, "element_as": "O₂ molecules", "change_of_net_moment_muB": 0.0}, "structure": {"cell": {"a": 6.671, "b": 6.943, "c": 7.354, "alpha": 83.59, "beta": 81.11, "gamma": 81.9}, "sites": [["Li", "2i", 0.0332, 0.1662, 0.1743], ["Ca", "2i", 0.4831, 0.776, 0.8577], ["P", "2i", 0.0998, 0.6139, 0.212], ["P", "2i", 0.2821, 0.8443, 0.4482], ["P", "2i", 0.3495, 0.2924, 0.7705], ["O", "2i", 0.1382, 0.7602, 0.0498], ["O", "2i", 0.1376, 0.3628, 0.7031], ["O", "2i", 0.1652, 0.4028, 0.1917], ["O", "2i", 0.1829, 0.6691, 0.39], ["O", "2i", 0.2248, 0.8535, 0.6513], ["O", "2i", 0.2527, 0.022, 0.3174], ["O", "2i", 0.344, 0.1149, 0.9065], ["O", "2i", 0.4382, 0.4532, 0.8353], ["O", "2i", 0.4769, 0.2378, 0.5752]], "relaxed_in": "r²SCAN", "starting_structure": "a measured one from the Crystallography Open Database"}, "ground_state": {"method": "r²SCAN", "program": "dft", "energy_above_hull_meV_per_atom": 0, "magnetic_order": "none"}, "notes_on_the_results": {"notes": ["Of the sites that DFT relaxed, the cheapest is O9.", "Relaxing moves the nearest atoms: 2 P by up to 0.40 Å inwards. The distances that shorten by 0.4 Å or more, to under 3.6 Å, are 1 P–P from 2.83 to 2.23 Å, 1 Li–O from 2.64 to 2.15 Å, 2 O–P from 3.98 to 3.24 Å, 1 O–P from 4.08 to 3.58 Å and 1 O–O from 3.75 to 3.19 Å. One further O atom moves by 0.9 Å.", "The crystal's gap in r²SCAN is 6.56 eV, and the vacancy leaves 2.0 electrons in it, about 0.4 eV above the valence band.", "A learned potential (PET-OMat) gave DFT its first guesses, and found no other low minimum by pushing the atoms around this vacancy. From the undistorted crystal, DFT reached the same energy. Also relaxed: O2, 0.02 eV higher (its largest move is O's 0.41 Å and its shortest new contact is P–P at 2.32 Å); O6, 0.03 eV higher (its largest move is P's 0.19 Å and its highest filled level lies about 1.2 eV above the valence band); O3, 0.05 eV higher (its largest move is Li's 0.68 Å, its shortest new contact is Li–O at 2.21 Å and its highest filled level lies about 1.4 eV above the valence band); O8, 0.05 eV higher; O4, 0.10 eV higher; O1, 0.12 eV higher; O7, 0.13 eV higher; O5, 0.23 eV higher."]}, "run_times": {"this_property": ["The learned potential PET-OMat, relaxations of a supercell with a vacancy (111 atoms, 9 defect positions): 6.0 min on 16 vCPUs (AMD EPYC).", "r²SCAN relaxation in a fixed cell, 16 runs (8 k-points): from 49 s (111 atoms, 7 steps) to 90 s (111 atoms, 10 steps) on 16 vCPUs, summing to 17 min.", "r²SCAN single point, 49 runs: from 7 s (28 atoms, 32 k-points) to 3.0 min (111 atoms, 8 k-points, spin-polarised) on 16 vCPUs, summing to 46 min.", "Together these used 18 vCPU-hours.", "Its runs, timed or not, include those on the perfect crystal, but not any shared ones behind its element's energy."]}}